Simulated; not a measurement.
{"material": "amorphous Si₀.₇Hf₀.₃O₂ on InSb", "family": "amorphous insulators on silicon, germanium and other cubic channels", "design": {"channel": "InSb", "host": "Si", "guest": "Hf", "share": 0.3, "nitrogen": 0}, "what": "one cell of amorphous Si₀.₇Hf₀.₃O₂", "formula": "Hf11O74Si26", "method": "Quenched from the melt with the learned potential PET-MAD, which also gave the vibrations, and relaxed with its cell in r²SCAN (our DFT code). The gap with vibrations is from one snapshot, so its difference from the gap at rest is noisy. A gap is at Γ. It passes over one filled level for every 20 anions, and up to as many empty ones that are spread over fewer than ten atoms. The optical permittivity is from r²SCAN in VASP.", "check_against_measurements": {"summary": "This method failed its check, against internal photoemission from one group on 12 channels and photoemission from seven groups on silicon. Between channels, a change in the insulator's conduction edge over the channel's valence edge was 0.68 eV off (root mean square), where 0.5 was allowed and predicting no change gives 0.70. A change of insulator was 0.69 eV off for electrons, against 0.64, and 0.87 for holes, against 0.92. Without silica, both were about twice as far off as predicting no change. Against internal photoemission, the conduction edges of insulators other than silica lay 0.5 eV too low on silicon, on average, and 0.5 eV too high on germanium. Barriers for holes were 0.7 eV too high on average, and Al₂O₃'s and HfO₂'s on silicon 0.9 to 2.3 eV too high. Nine of the alloy channels weren't compared, SiGe among them. The channel's gap, which the barrier for electrons subtracts, is unchecked, as are the density, the permittivity and the bonds.", "properties": {}}, "caveats": ["By our own rule, a cell is partly crystallised if its cations' strongest Bragg peak is over half a perfect crystal's. Glassy ones have 0.15 to 0.4 of it, and some lie between.", "The hybrid's gaps of these glasses can miss those of real films by about 2 eV either way. Silica's is 9.9 eV against a measured 8.9 (Afanas'ev and Stesmans, 2000)."], "quench_ps": 13.8, "partly_crystallised": false, "density_g_cm3": 3.711, "optical_permittivity_zz": 2.464, "gap_ev": {"r2scan": 5.159, "hse06": 6.268, "dielectric_dependent_pbe0": 8.341, "dielectric_dependent_pbe0_with_vibrations": 8.177}, "cations": {"Hf": {"anions_around": 5.091, "median_bond_angstrom": 2.006}, "Si": {"anions_around": 4.0, "median_bond_angstrom": 1.62}}, "largest_force_left_ev_angstrom": 0.044, "structure_from_learned_potential": {"lattice_angstrom": [[12.047, 0.0, 0.0], [0.0, 12.047, 0.0], [0.0, 0.0, 12.047]], "sites_fractional": [["Hf", 0.921, 0.1424, 0.1593], ["O", 0.9269, 0.0836, 0.7759], ["Si", 0.1526, 0.7306, 0.0699], ["O", 0.7505, 0.2793, 0.4295], ["O", 0.0088, 0.2748, 0.1883], ["Hf", 0.0968, 0.0158, 0.3619], ["Hf", 0.4993, 0.5721, 0.6804], ["O", 0.9454, 0.5081, 0.2045], ["O", 0.1285, 0.4768, 0.8476], ["O", 0.5803, 0.016, 0.1927], ["O", 0.6846, 0.2549, 0.8514], ["Si", 0.1945, 0.5119, 0.9578], ["Si", 0.4441, 0.4115, 0.9429], ["O", 0.7577, 0.7544, 0.634], ["O", 0.666, 0.5717, 0.7136], ["O", 0.9866, 0.9147, 0.6403], ["O", 0.3118, 0.2753, 0.5184], ["O", 0.4464, 0.6819, 0.78], ["O", 0.0177, 0.8809, 0.4171], ["Hf", 0.3131, 0.5242, 0.3316], ["O", 0.9286, 0.9489, 0.9485], ["O", 0.423, 0.4358, 0.6238], ["Hf", 0.3902, 0.9967, 0.2813], ["Si", 0.6988, 0.7434, 0.2901], ["O", 0.6338, 0.1594, 0.038], ["O", 0.1949, 0.5761, 0.6609], ["O", 0.4292, 0.2795, 0.9231], ["O", 0.9032, 0.1554, 0.9946], ["O", 0.4347, 0.6968, 0.0238], ["O", 0.6032, 0.6517, 0.318], ["Si", 0.7725, 0.6029, 0.9361], ["Si", 0.6492, 0.138, 0.9061], ["O", 0.7438, 0.0464, 0.8911], ["O", 0.681, 0.0354, 0.4291], ["O", 0.1436, 0.7731, 0.5676], ["Si", 0.7821, 0.6481, 0.7081], ["Si", 0.6376, 0.1388, 0.1691], ["O", 0.6477, 0.6454, 0.954], ["Si", 0.9593, 0.5056, 0.5739], ["O", 0.1415, 0.0075, 0.9886], ["O", 0.5043, 0.4288, 0.0633], ["O", 0.0417, 0.5874, 0.5059], ["Si", 0.8975, 0.0151, 0.6625], ["Hf", 0.8105, 0.1286, 0.4191], ["O", 0.1814, 0.1943, 0.3461], ["O", 0.8851, 0.4322, 0.4913], ["Hf", 0.1632, 0.3039, 0.2152], ["Si", 0.0337, 0.9425, 0.0311], ["Si", 0.8261, 0.5657, 0.1767], ["Si", 0.6867, 0.8645, 0.6731], ["O", 0.4955, 0.9214, 0.3877], ["Si", 0.3065, 0.2347, 0.3917], ["O", 0.5617, 0.8905, 0.0027], ["O", 0.725, 0.4752, 0.1875], ["Si", 0.6148, 0.9195, 0.445], ["Si", 0.3491, 0.3258, 0.6372], ["Si", 0.0731, 0.531, 0.1772], ["O", 0.374, 0.0461, 0.1228], ["Si", 0.074, 0.8876, 0.5408], ["O", 0.3943, 0.1424, 0.3597], ["O", 0.4884, 0.4819, 0.3398], ["O", 0.26, 0.7972, 0.1115], ["O", 0.5347, 0.1037, 0.8454], ["O", 0.1245, 0.4642, 0.0674], ["O", 0.9514, 0.1065, 0.3307], ["O", 0.006, 0.9979, 0.1528], ["O", 0.6693, 0.8128, 0.1785], ["O", 0.2373, 0.3596, 0.7042], ["O", 0.2284, 0.2413, 0.0857], ["O", 0.6766, 0.4835, 0.4456], ["O", 0.4536, 0.8395, 0.189], ["O", 0.1018, 0.6596, 0.1727], ["O", 0.8075, 0.6686, 0.2623], ["Si", 0.5704, 0.8915, 0.133], ["O", 0.8899, 0.0984, 0.5576], ["O", 0.3146, 0.3493, 0.3138], ["Si", 0.5739, 0.5641, 0.4153], ["O", 0.1488, 0.9994, 0.5176], ["O", 0.7756, 0.9634, 0.6807], ["O", 0.0563, 0.8113, 0.0332], ["O", 0.8761, 0.5746, 0.651], ["O", 0.8399, 0.6131, 0.0516], ["O", 0.7768, 0.4739, 0.8957], ["O", 0.7635, 0.1356, 0.2202], ["O", 0.4182, 0.2332, 0.7061], ["O", 0.2529, 0.6077, 0.4546], ["O", 0.5806, 0.2489, 0.2234], ["O", 0.8241, 0.6745, 0.8335], ["O", 0.5995, 0.8915, 0.5752], ["Hf", 0.5397, 0.7542, 0.9026], ["Si", 0.3786, 0.737, 0.1348], ["O", 0.2343, 0.9614, 0.295], ["O", 0.3538, 0.634, 0.2211], ["O", 0.5214, 0.4532, 0.836], ["O", 0.0352, 0.428, 0.6544], ["Si", 0.1499, 0.4603, 0.7163], ["O", 0.5157, 0.6183, 0.5207], ["Si", 0.757, 0.3895, 0.5035], ["Hf", 0.2698, 0.0996, 0.0164], ["Si", 0.159, 0.6418, 0.5467], ["Hf", 0.6816, 0.4009, 0.7885], ["O", 0.6243, 0.8352, 0.7855], ["O", 0.723, 0.3695, 0.6315], ["O", 0.3199, 0.1082, 0.8619], ["O", 0.7029, 0.8267, 0.3931], ["Hf", 0.5776, 0.409, 0.2048], ["O", 0.1545, 0.4735, 0.2704], ["O", 0.1886, 0.6449, 0.9724], ["Si", 0.877, 0.0631, 0.8995], ["Si", 0.4255, 0.1801, 0.8292], ["O", 0.3216, 0.4687, 0.9501]]}, "structure_after_r2scan": {"lattice_angstrom": [[12.107, -0.004, -0.067], [-0.004, 12.079, -0.064], [-0.067, -0.064, 11.867]], "sites_fractional": [["Hf", 0.922, 0.1456, 0.1633], ["O", 0.9314, 0.0793, 0.78], ["Si", 0.151, 0.7295, 0.0744], ["O", 0.7483, 0.2774, 0.4292], ["O", 0.0075, 0.2787, 0.1897], ["Hf", 0.0974, 0.0159, 0.3561], ["Hf", 0.5001, 0.5731, 0.6809], ["O", 0.9469, 0.5098, 0.2104], ["O", 0.1269, 0.4709, 0.8506], ["O", 0.5784, 0.0171, 0.1957], ["O", 0.686, 0.2577, 0.8555], ["Si", 0.194, 0.5097, 0.9611], ["Si", 0.4431, 0.4116, 0.9424], ["O", 0.7568, 0.752, 0.6323], ["O", 0.6665, 0.5719, 0.7149], ["O", 0.9884, 0.9139, 0.6368], ["O", 0.3076, 0.2836, 0.5092], ["O", 0.4464, 0.6834, 0.7796], ["O", 0.0193, 0.881, 0.4101], ["Hf", 0.3134, 0.5228, 0.3331], ["O", 0.925, 0.949, 0.9566], ["O", 0.4213, 0.4394, 0.6195], ["Hf", 0.3893, 0.997, 0.2806], ["Si", 0.6964, 0.7422, 0.2908], ["O", 0.6289, 0.1556, 0.037], ["O", 0.1896, 0.5784, 0.6662], ["O", 0.4268, 0.2804, 0.9183], ["O", 0.9024, 0.1563, 0.997], ["O", 0.4369, 0.6942, 0.026], ["O", 0.602, 0.6483, 0.3134], ["Si", 0.7741, 0.6052, 0.9388], ["Si", 0.6489, 0.1392, 0.9035], ["O", 0.7438, 0.0484, 0.8887], ["O", 0.6823, 0.0331, 0.4304], ["O", 0.1439, 0.7733, 0.5645], ["Si", 0.7824, 0.6471, 0.7079], ["Si", 0.6369, 0.1382, 0.1699], ["O", 0.6501, 0.6473, 0.9582], ["Si", 0.9589, 0.5058, 0.5717], ["O", 0.142, 0.999, 0.9805], ["O", 0.5055, 0.4275, 0.0644], ["O", 0.0411, 0.5869, 0.504], ["Si", 0.8999, 0.0123, 0.6637], ["Hf", 0.8094, 0.1279, 0.4205], ["O", 0.1838, 0.1941, 0.3354], ["O", 0.883, 0.4325, 0.4879], ["Hf", 0.1629, 0.3061, 0.2047], ["Si", 0.0355, 0.9422, 0.0337], ["Si", 0.8281, 0.5665, 0.1803], ["Si", 0.6894, 0.8622, 0.6757], ["O", 0.4934, 0.9245, 0.3914], ["Si", 0.3074, 0.237, 0.3819], ["O", 0.5575, 0.8927, 0.003], ["O", 0.7283, 0.4751, 0.1864], ["Si", 0.613, 0.9201, 0.4483], ["Si", 0.3475, 0.3297, 0.6316], ["Si", 0.0743, 0.5317, 0.1855], ["O", 0.3712, 0.0456, 0.1194], ["Si", 0.0754, 0.8877, 0.5364], ["O", 0.3965, 0.1445, 0.357], ["O", 0.4874, 0.4804, 0.3402], ["O", 0.2607, 0.7951, 0.1118], ["O", 0.5366, 0.1082, 0.8356], ["O", 0.1286, 0.462, 0.0749], ["O", 0.9511, 0.109, 0.3342], ["O", 0.0168, 0.0061, 0.1559], ["O", 0.6674, 0.8132, 0.1791], ["O", 0.2378, 0.3626, 0.7013], ["O", 0.219, 0.2353, 0.073], ["O", 0.6757, 0.4822, 0.4425], ["O", 0.4529, 0.8397, 0.1915], ["O", 0.1044, 0.6592, 0.1797], ["O", 0.8065, 0.6695, 0.2669], ["Si", 0.5682, 0.8921, 0.1353], ["O", 0.8876, 0.0984, 0.5613], ["O", 0.3173, 0.3483, 0.3003], ["Si", 0.5737, 0.564, 0.4142], ["O", 0.1485, 0.9998, 0.5151], ["O", 0.7806, 0.9583, 0.684], ["O", 0.0536, 0.811, 0.0429], ["O", 0.8771, 0.5747, 0.6509], ["O", 0.8441, 0.6156, 0.055], ["O", 0.7772, 0.4759, 0.8982], ["O", 0.7635, 0.1332, 0.2196], ["O", 0.4159, 0.235, 0.698], ["O", 0.2543, 0.6049, 0.4592], ["O", 0.5838, 0.2506, 0.2242], ["O", 0.8253, 0.6753, 0.8352], ["O", 0.5995, 0.8944, 0.5806], ["Hf", 0.5409, 0.7539, 0.9048], ["Si", 0.3787, 0.7355, 0.1366], ["O", 0.2359, 0.9596, 0.2944], ["O", 0.3524, 0.6341, 0.2242], ["O", 0.521, 0.4545, 0.8365], ["O", 0.0346, 0.4271, 0.6516], ["Si", 0.1482, 0.4599, 0.7167], ["O", 0.5193, 0.6215, 0.5208], ["Si", 0.7562, 0.3894, 0.5022], ["Hf", 0.2685, 0.0946, 0.0076], ["Si", 0.1578, 0.6413, 0.5479], ["Hf", 0.6812, 0.4021, 0.7908], ["O", 0.6301, 0.8315, 0.7899], ["O", 0.723, 0.3715, 0.6319], ["O", 0.3228, 0.1049, 0.8533], ["O", 0.697, 0.8239, 0.3972], ["Hf", 0.5816, 0.41, 0.2068], ["O", 0.1541, 0.4731, 0.2793], ["O", 0.1827, 0.6422, 0.9752], ["Si", 0.8763, 0.062, 0.9023], ["Si", 0.4251, 0.181, 0.822], ["O", 0.3215, 0.4695, 0.9532]]}, "run_times": ["r²SCAN and HSE06 on the channel's crystal in our DFT code (8 atoms): 59 s on 16 vCPUs (AMD EPYC).", "melt, quench and vibrations of the glass with PET-MAD, 6 runs (111 atoms): 2,100 to 2,562 s each on 4 vCPUs (AMD EPYC).", "r²SCAN relaxation of the glass in our DFT code, 6 runs (111 atoms): 136 to 384 s each on 16 vCPUs (AMD EPYC, Intel Xeon).", "levels of the glass in our DFT code, once with HSE06 and twice with dielectric-dependent PBE0, 6 runs (111 atoms): 381 to 595 s each on 16 vCPUs (AMD EPYC, Intel Xeon).", "melt and quench of the insulator on the channel with PET-MAD, 10 runs (292 atoms): 833 to 1,866 s each on 16 vCPUs (AMD EPYC, Intel Xeon).", "r²SCAN relaxation of the stack in our DFT code, 10 runs (292 atoms): 406 to 2,003 s each on 16 vCPUs (AMD EPYC, Intel Xeon)."]}